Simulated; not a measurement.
{"formula": "Cr5FeIr6", "space_group": "Immm", "property": "Mössbauer parameters", "of": {"nucleus": "193Ir"}, "method": {"name": "r²SCAN", "program": "dft", "known_error": "These runs use the DFT code's usual PAW data, as the ground state did."}, "notes": ["The hyperfine field rests on the calculated magnetic order, leaves out its orbital and dipolar parts, which can be as large, and isn't given as a value. It has hardly been tested at this nucleus, and may be several times off.", "Spin–orbit coupling is left out, which can move the gradients at and beside Ir. In our tests it moved some heavy elements' by next to nothing, and Bi's in Bi₂Se₃ by over half.", "The gradients are those of the magnetic state, whose order, uneven filling of the orbitals or slight distortion can give a site a gradient or an asymmetry that the structure's symmetry forbids.", "The remaining notes are on the crystal's structure and ground state.", "r²SCAN can give a metal moments that are too large, or that the real one lacks, and can choose the wrong order.", "r²SCAN's large moments on Cr made several metals' volumes over 5% too large in our tests."], "structure": {"cell": {"a": 3.83, "b": 7.341, "c": 11.519}, "sites": [["Cr", "2a", 0, 0, 0], ["Cr", "4i", 0, 0, 0.3295], ["Cr", "4j", 0.5, 0, 0.1637], ["Fe", "2d", 0.5, 0, 0.5], ["Ir", "4h", 0, 0.2441, 0.5], ["Ir", "8l", 0, 0.2532, 0.1656]], "relaxed_in": "r²SCAN", "starting_structure": "a calculated one from the Alexandria database"}, "values": {"sites": {"Ir1": {"isomer_shift_mm_per_s": 1.05, "quadrupole_splitting_mm_per_s": 1.47, "Vzz_1e21_V_per_m2": 9.51, "asymmetry": 0.11, "Vzz_axis": "along b", "contact_hyperfine_field_T": null}, "Ir2": {"isomer_shift_mm_per_s": 1.11, "quadrupole_splitting_mm_per_s": 1.36, "Vzz_1e21_V_per_m2": 8.77, "asymmetry": 0.2, "Vzz_axis": "at 40° to its shortest bond (to Fe)", "contact_hyperfine_field_T": null}}, "mean_isomer_shift_mm_per_s": 1.09}, "ground_state": {"method": "r²SCAN", "program": "dft", "energy_above_hull_meV_per_atom": 0, "magnetic_order": "antiferromagnetic"}, "notes_on_the_results": {"notes": ["The parameters are for atoms at rest. Velocities are for the γ ray of 73 keV. The splitting has the sign of eQVzz, for the ground level's tabulated quadrupole moment Q of +751 mb (Stone, IAEA, INDC(NDS)-0833, 2021). A site's number counts its element's sites in the structure's order.", "At Ir1 the calculation gives a contact hyperfine field of size 5.7 T.", "At Ir2 the calculation gives a contact hyperfine field of size 4.0 T.", "By Löwdin's projections in the DFT code, Ir1's d orbitals hold 7.97 electrons, and dxy + dx²−y² − (dxz + dyz)/2 − dz² is −0.08, with z along the axis of Vzz; Ir2's d orbitals hold 7.95 electrons, and dxy + dx²−y² − (dxz + dyz)/2 − dz² is −0.07, with z along the axis of Vzz. These counts move charge from anions to cations, so they compare only between sites with like neighbours, and to about 0.03 electron. A positive imbalance makes Vzz more positive, but uneven p orbitals, which aren't counted, often outweigh it.", "The isomer shift is against Ir metal, from the density at the nucleus by a straight line that is fitted to the measured shifts of 7 sites. So few sites make the known error itself unsure, and five of them are complex ions, which we calculated in salts of our own choice."]}, "run_times": {"this_property": ["r²SCAN single point with electric field gradients (24 atoms, 576 k-points, spin-polarised): 1.8 min on 16 vCPUs (Intel Xeon).", "r²SCAN single point with electric field gradients on a coarser k-mesh as a check (24 atoms, 270 k-points, spin-polarised): 2.7 min on 16 vCPUs (Intel Xeon).", "r²SCAN single point (24 atoms, 270 k-points, spin-polarised): 71 s on 16 vCPUs (AMD EPYC).", "Together these used 90 vCPU-minutes."]}}